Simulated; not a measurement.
{"fragment": "SiH3", "formula": "SiH3", "covered_by": "CH3*, 12 in the cell, or 7.8 a nm²", "face": "NbSi₂(10-12)", "about": "Part of a network of reactions for the thermal atomic layer deposition of NbSi2 on itself. The slab was cut from the crystal at rev-vdW-DF2's lattice (a = 4.810, c = 6.607 Å), and is 7.6 Å thick, with its lowest 52% of atoms held and Si outermost. In rev-vdW-DF2 it had the lowest surface energy, by only 1 to 3%, of 24 endings of 6 low-index faces that aren't polar, each in its smallest cell, at chemical potentials midway between those of the film's equilibria with its two neighbouring solids. In rev-vdW-DF2's tests of this slab with Cl, CO and an adatom, a finer k-mesh than the energies' moved an energy of adsorption by up to 0.006 eV (0.5%), a wider cell (where the site was the same) by 0.01 eV (1.0%), and more held layers by 0.03 eV (2.5%), where the percentages are of those energies' mean size.", "method": "Plane-wave PAW DFT in our DFT code. rev-vdW-DF2 made the structures and vibrations, from starts that learned potentials proposed, and r²SCAN+rVV10, optB88-vdW and RPBE are single points on those structures. optB88-vdW is close kin to rev-vdW-DF2, so their agreement shows little. RPBE has no dispersion, so it binds large fragments too weakly, to the slab and to each other. A star marks what is adsorbed. Energies are electronic, with no zero-point energy unless they say so. PET-MAD ran with D3 dispersion. The slab is Nb27Si60, with its lowest 45 atoms held, in a cell of 1.53 nm² by 25 Å, with a dipole correction. Its k-mesh is 2×2 shifted for structures and 3×3 shifted for energies, which are extrapolated from a Gaussian smearing of 0.2 eV. Each energy had a search for lower electronic states. rev-vdW-DF2's also tested for a magnet, and the other methods have spin only where it found one. In a bond or a structure the slab's atoms are marked (s) and the layer's (l), and z is from the slab's highest atom under the layer alone. Atoms count as bonded within 1.22 times the sum of their covalent radii plus 0.1 Å, and hollows of different stacking aren't told apart. Wavenumbers are with the slab held still, so by the reduced mass the stretch of a bond to one of its atoms is too low, by up to about half where that atom is much the lighter. The layer is held still too, so the stretch of a heavy atom's bond to one of its light atoms can be several times too low. The layer's copies are spectators, and whatever the equation names is added to them. Every structure has that same count, which stay whole on the slab but are arranged anew, and its energy is taken against the layer alone, as its own search arranged it, which needn't be the lowest way. What is added can squeeze the spectators into the rest of a small cell, which can cost more than on a wide face at this coverage. Only a metal atom that is added, bare or in a complex, may bond to spectators, and not if one of its ligands is their like. Any other bond to one counts as another species, and so as another step. Whether such a layer would form, or last at a process's temperature, isn't tested here.", "the_layer_alone_in_rev-vdW-DF2": {"copies_by_their_bonds": {"C to 1 Si": 6, "C to 1 Nb and 1 Si; H to 1 Nb": 5, "C to 1 Nb": 1}, "it_rebuilds_the_face": "It moves atoms of the slab by up to about 1.5 Å."}, "known_errors": ["Against 9 binding energies of H, O and small molecules on Ru, Rh and Ir, derived from measurements, the mean absolute error was 0.33 eV (29% of the mean size) in rev-vdW-DF2, 0.49 (43%) in r²SCAN+rVV10, 0.33 (29%) in optB88-vdW and 0.29 (25%) in RPBE. In rev-vdW-DF2, all of them were too strong. RPBE's error is mostly that of NH₃ and two alkanes, which it binds too weakly or not at all. In rev-vdW-DF2, 7 differences between them of over 0.2 eV (0.61 on average) were 25% off, and 100% had the right sign. So rev-vdW-DF2 missed our pass mark (0.2 eV and 25%, with differences under 50% off and 85% right in sign). Trends between faces are barely tested. No measured case had a halogen, a precursor or a large ligand, or was on Mo or a compound.", "That check is of clean faces. Among spectators only two values were checked, water's binding among O on Ru and CO's barrier to burning among O on Rh (with 0.44 of a layer, against the measured 0.5), and the mean absolute error was 0.18 eV (20% of the mean size) in rev-vdW-DF2, 0.33 (37%) in r²SCAN+rVV10, 0.18 (21%) in optB88-vdW and 0.27 (30%) in RPBE. These are too few for a pass.", "A lower arrangement may exist. A fragment that is no step's reactant has seldom had such a start.", "Of 161 random states and tops on covered faces, a search twice as long from another seed found one lower by over 0.1 eV for 29 (18%), by 1.12 eV at most, and only a higher one for 25. It found one for 1 of the 2 that had none.", "In 14 random cases with no spin in the narrower cells, VASP's r²SCAN+rVV10 gave the saddles' heights over their two ends within 0.008 eV of this program's on average (1.0% of their mean size), and 0.04 eV at worst."], "search": "The learned potential PET-MAD relaxed 118 starts, and then 96 changes to the lowest. Some were set aside, as two spectators came within bonding distance (3 starts); it broke up (2 starts); one of the slab's atoms left its site (2 starts); a spectator broke up (2 starts). Another learned potential relaxed the lowest again. DFT relaxed 4 of the proposed structures.", "reaction": "SiH4(g) → SiH3* + 0.5 H2(g)", "its_energy_eV": {"covered": {"rev-vdW-DF2": -0.39, "r²SCAN+rVV10": -0.38, "optB88-vdW": -0.23, "RPBE": 0.35, "range": "0.74 eV, 219% of their mean size (0.16 eV without RPBE)", "signs": "differ, but only by RPBE's"}, "clean": {"rev-vdW-DF2": -0.91, "r²SCAN+rVV10": -0.98, "optB88-vdW": -0.85, "RPBE": -0.4}}, "rise_from_the_clean_face_eV": {"rev-vdW-DF2": 0.52, "r²SCAN+rVV10": 0.6, "optB88-vdW": 0.62, "RPBE": 0.75, "range": "0.23 eV, 37% of their mean size (0.10 eV without RPBE)", "signs": "agree"}, "in_rev-vdW-DF2": {"bonded": "Si to 2 Nb and 1 Si; H to 1 Nb", "bonded_on_the_clean_face": "Si to 1 Nb and 1 Si; H to 1 Nb", "bonds_to_the_slab_Å": {"Si1–Nb(s)": [2.61, 2.76], "Si1–Si(s)": [2.67], "H3–Nb(s)": [1.94]}, "own_bonds_Å": {"Si1–H2": 1.51, "Si1–H3": 1.65, "Si1–H4": 1.51}, "bader_charge_e": -0.45, "bader_charges_e": {"Si1": 1.46, "H2": -0.65, "H3": -0.61, "H4": -0.65}, "work_function_eV": {"the_layer_alone": 3.68, "with_it": 3.74}, "wavenumbers_cm-1": "173 206 291 476 510 668 793 962 1326 1389 2015 2051", "to_the_nearest_spectators_Å": ["Si1–H(l) 2.87", "H3–H(l) 3.07", "H2–H(l) 3.13"], "structure_Å": "Si1 0.00 0.00 -0.01; H2 0.45 1.29 0.64; H3 1.40 -0.88 0.02; H4 -0.57 -0.71 1.20; Nb(s) -1.26 0.10 -2.29; Nb(s) 1.68 -1.13 -1.88; Si(s) -0.72 -2.26 -1.23; H(l) -1.40 1.58 1.94; H(l) 1.24 -3.73 1.12; H(l) -0.02 4.17 1.76"}, "notes_on_the_results": {"doubts": ["SiH3*, with the layer, moves an atom of the slab by about 1.54 Å, so it doesn't simply lie on the face as that was cut."]}, "run_times": ["a search for a fragment's layers with the learned potential PET-MAD (167 atoms): 6,294 s on 16 vCPUs (AMD EPYC).", "anneals by molecular dynamics, and relaxations with a learned potential, and not DFT (135 atoms): 96 s on one shared H100.", "relaxations with a learned potential, and not DFT, 2 runs (135 to 139 atoms): 2 to 3 s each on one shared H100.", "rev-vdW-DF2 relaxation of a slab in our DFT code, 9 runs (135 to 139 atoms): 123 to 368 s each on 16 vCPUs (AMD EPYC, Intel Xeon).", "rev-vdW-DF2 single point on a slab in our DFT code, with a search for lower electronic states, 3 runs (135 to 139 atoms): 59 to 356 s each on 16 vCPUs (AMD EPYC, Intel Xeon).", "a search for a fragment's poses with the learned potential PET-MAD (91 atoms): 97 s on 16 vCPUs (AMD EPYC).", "a search for a fragment's poses among spectators with the learned potential PET-MAD (139 atoms): 957 s on 16 vCPUs (AMD EPYC).", "r²SCAN+rVV10 single point on a slab in our DFT code, with a search for lower electronic states, 2 runs (135 to 139 atoms): 246 to 253 s each on 16 vCPUs (AMD EPYC, Intel Xeon).", "optB88-vdW single point on a slab in our DFT code, with a search for lower electronic states, 2 runs (135 to 139 atoms): 67 to 78 s each on 16 vCPUs (AMD EPYC).", "RPBE single point on a slab in our DFT code, with a search for lower electronic states, 2 runs (135 to 139 atoms): 37 to 64 s each on 16 vCPUs (AMD EPYC).", "rev-vdW-DF2 force constants of an adsorbate by finite differences in our DFT code (139 atoms): 510 s on 16 vCPUs (Intel Xeon)."]}